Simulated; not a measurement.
{"formula": "Y2Pt3P", "space_group": "Fmmm", "property": "electric field gradients and quadrupole couplings", "method": {"name": "r²SCAN", "program": "dft", "known_error": "In our tests on 74 crystals, 83 quadrupole couplings of various elements lay typically 10% from the measured ones, and within 25% four times in five, though small ones can be far off."}, "notes": ["The gradients are for atoms at rest. Vzz is the tensor's principal value of largest size. A site's number counts its element's sites in the structure's order.", "Spin–orbit coupling is left out, which can move the gradients at and beside Pt. In our tests it moved some heavy elements' by next to nothing, and Bi's in Bi₂Se₃ by over half."], "caution": "Some of these results are doubtful; see the notes after them.", "values": {"sites": {"Y1": {"Vzz_1e21_V_per_m2": -3.4, "asymmetry": 0.7}, "Y2": {"Vzz_1e21_V_per_m2": -3.68, "asymmetry": 0.49}, "Pt1": {"Vzz_1e21_V_per_m2": null}, "Pt2": {"Vzz_1e21_V_per_m2": null}, "P": {"Vzz_1e21_V_per_m2": -2.05, "asymmetry": 0.12, "Vzz_axis": "along a"}}}, "structure": {"cell": {"a": 7.549, "b": 8.525, "c": 14.795}, "sites": [["Y", "8f", 0.25, 0.25, 0.25], ["Y", "8g", 0.2368, 0, 0], ["Pt", "8i", 0, 0, 0.1767], ["Pt", "16m", 0, 0.235, 0.412], ["P", "8i", 0, 0, 0.3343]], "relaxed_in": "r²SCAN", "starting_structure": "a calculated one from the Alexandria database"}, "ground_state": {"method": "r²SCAN", "program": "dft", "energy_above_hull_meV_per_atom": 69, "magnetic_order": "none"}, "notes_on_the_results": {"notes": ["In 10²¹ V/m², Vzz comes out as +31.3 (asymmetry 0.48) at Pt1 and +30.7 (asymmetry 0.57) at Pt2. That isn't given as a value, since it's what is left of large parts that cancel, on which our codes have disagreed.", "By Löwdin's projections, P's p orbital along the axis of Vzz holds 1.38 electrons, and the two across it 1.23 each on average. These counts move charge from anions to cations, so they compare only between sites with like neighbours, and to about 0.03 electron. In our tests an imbalance of under 0.2 electron followed the gradient poorly.", "At Y1 and Y2, a coarser mesh of k-points may change the gradient by up to a quarter, or by 0.04 × 10²¹ V/m² where it is small."]}, "run_times": {"this_property": ["r²SCAN single point with electric field gradients, 2 runs (12 atoms): 7 s (384 k-points) and 23 s (864 k-points) on 16 vCPUs.", "r²SCAN single point (12 atoms, 384 k-points): 7 s on 16 vCPUs (AMD EPYC).", "Together these used 9.9 vCPU-minutes."]}}